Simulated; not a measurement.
{"what": "the N 1s, W 4f and O 1s XPS lines at a defect", "defect": "interstitial N", "place": "in the electrode's outer plane at interface 1", "stack": "orthorhombic Hf₀.₅Zr₀.₅O₂ between W(001) electrodes with 6.0 more O per nm²", "series": ["XPS lines: Interstitials at interface 1, in a stack of orthorhombic Hf₀.₅Zr₀.₅O₂ between W(001) electrodes with 6.0 more O per nm², by the element", "XPS lines: Interstitial N at the interface, for orthorhombic Hf₀.₅Zr₀.₅O₂ between electrodes, by the electrode"], "model": "The clean cell has 274 atoms and an area of 133 Å², with sides of 11.4 and 11.7 Å. It repeats the electrode and the oxide with no vacuum, so it's a shorted capacitor with two interfaces, whose outer planes of metal are 18.6 Å apart. The electrode is 6 atomic planes of bcc W(001). It's strained by +3.0% and −1.2% in the plane, to fit the oxide, which has r²SCAN's lattice. The oxide has 8 O atoms beyond its formula for each interface. Its interior is polarised across the layers, from interface 2 towards interface 1, and its planes of Hf and Zr alternate. From interface 1 to 2, its planes of 10 cations have 18, 20, 20, 20, 20, 20 and 18 O atoms before, between and after them. The learned potential PET-MAD annealed its faces from 2200 K, with springs that kept the electrode whole and the layers from mixing. r²SCAN took the lowest of 3 such stacks, tried 14 local disturbances on it (none of the last round lowered it by over 0.06 eV), and relaxed its atoms and period. It is one model, and a real interface has many structures. ", "method": "XPS binding energies by ΔSCF in VASP 6.6.1, with plane waves to 420 eV and PAW potentials, in the meta-GGA r²SCAN, the meta-GGA LAK and the GGA PBEsol, each self-consistent. A binding energy is the total energy with one core electron taken from one atom, less the ground state's, with the atoms held. The valence electrons relax about the hole. The hole is spherical and has no spin, and the other core electrons are frozen, so there are no multiplets, spin–orbit splittings, satellites or widths. The structures were relaxed beforehand in our DFT code's r²SCAN. The runs have the one k-point (¼, ¼, 0), 0.2 eV of Gaussian smearing and no spin. The electron goes to the Fermi level, so the cell stays neutral. The hole's periodic images are removed by this study's own model of a Gaussian charge between grounded plates, with the oxide's calculated optical permittivity. The metal's electrons screen the hole, partly on its own atom, whose gain is counted in the bands within about 1 eV of the Fermi level. Holes are made only in the metal and within about 5.5 Å of it, since in so small a cell a further one and its images can pull the oxide's conduction band down to the Fermi level. The defect has the lowest form that a search found near its site, from starts that were built by rule or proposed by learned potentials. It's named as it was built, and its bonds show what it became. Only a few of the added and near atoms have a hole. Most near ones were picked for a bond to an added atom or for the largest change of their potential in our DFT code, so they aren't typical. The Fermi level sets its charge. Its own images are removed by that model too, with the static permittivity and a charge that is fitted to the far atoms' levels. The PAW files are Hf_sv_GW, N, O, W_sv_GW and Zr_sv. Where mixing didn't settle, a run went on by direct minimisation, and any error from FEXCP is that first try's.", "known_errors": "Against measurements, this study's HSE06 values (r²SCAN's at metals) were off on average by 0.32 eV (28.4%) in 55 shifts of atoms at interfaces or defects (with the right sign in 50 of the 51 of 0.3 eV or more), 0.33 eV (12.1%) in 16 shifts between layers (with the right sign in 16 of the 16 of 0.3 eV or more) and 0.42 eV (42% of a typical shift of 1 eV) in 38 lines counted from another element's or from a metal's Fermi level. Our marks are 25% with nine right signs in ten for each of the first two groups, and 0.5 eV for the third. By those, the first misses. Without GeO₂'s values, whose miss led us to change Ge's PAW file, the first group was 0.29 eV (26.6%) off, and the first misses. 49 more measured values have no calculated one. A measured peak's assignment to a bonding is itself often inferred, and some were measured on another shell, as Ga's and Ge's 3d. Of the shifts in the first two groups, W's 3 were 0.08 eV (22%) off, too small; O's 12 were 0.50 eV (32.1%) off. As a test of the frozen core, HSE06's shifts between gas molecules were set against all-electron ΔSCF in PySCF: N 1s was, on average over 5 shifts, 0.07 eV (2%) off; W 4f was, in one shift, 0.20 eV (5%) too large; O 1s was, on average over 15 shifts, 0.02 eV (1%) off. The oxide's binding energies include this model's interface dipole, and are probably too high: against 18 measurements, such stacks' barriers for electrons in our DFT code's HSE06 were 0.8 eV off on average (25%) with oxidised interfaces and 1.3 eV (42%) with stoichiometric ones, mostly too low. In r²SCAN, in two stacks on Ru, a 4 × 4 mesh of k-points lowered the metal's line by 0.12 to 0.13 eV, which can be most of a metal atom's shift, and six of the oxide's by up to 0.06 eV (6% of a shift of 1 eV). In four stacks, twice the area moved eight of the oxide's lines by −0.07 to +0.12 eV. It raised most those whose hole draws part of an electron into the oxide, as happens where the barrier is low. ", "notes": ["With the defect, O263 lies 1.4 Å from its own site in the clean stack."], "conventions": "A shift is positive where the binding energy is higher, and counts from a layer's mean line in the clean stack: W 4f from that of the electrode and O 1s from that of the orthorhombic Hf₀.₅Zr₀.₅O₂. A mean line is that of the layer's regular inner atoms, with their mean initial state and the mean screening of up to three of them. In the oxide they are those 3 to 5.5 Å from the metal, which screens them more than it would a thick film, and so unevenly that this zero is uncertain by a few tenths of an eV. A shift's initial-state part is that of the core's Kohn–Sham level in the ground state, and its final-state part is the rest, which comes from how the hole is screened. Each binding energy is calculated as a difference from the same line in a gas, and put on an absolute scale by the measured N 1s at 405.56 eV in NH₃ (as given in Huang, J. Chem. Theory Comput., 20, 7990, 2024), W 4f₇/₂ at 37.92 eV in W(CO)₆ (as given in Chen, Lawrence Berkeley Laboratory preprint LBL-11443, 1980) and O 1s at 539.9 eV in H₂O (as given in Huang, J. Chem. Theory Comput., 20, 7990, 2024). A shift uses no measured value. Bader charges are our DFT code's, in r²SCAN, without the hole. Atoms keep their numbers in the clean stack. A depth counts from the plane that divides two layers, which an interface's own atoms can lie on either side of. Added atoms follow the last. A change is an atom's binding energy with the defect, less its own in the clean stack. Places in Å count from the defect's centre, with z across the layers.", "mean_lines_of_the_clean_stack": [{"line": "W 4f", "layer": "electrode", "inner_atoms": 26, "of_which_a_hole_counts_in_the_mean": 1, "shift_eV": "the zero", "W 4f₇/₂ binding energy from the Fermi level, eV": {"r²SCAN": 30.98, "LAK": 31.03, "PBEsol": 31.05}, "standard_deviation_of_their_initial_state_shifts_in_PBEsol_eV": 0.02}, {"line": "O 1s", "layer": "orthorhombic Hf₀.₅Zr₀.₅O₂", "inner_atoms": 40, "of_which_a_hole_counts_in_the_mean": 3, "shift_eV": "the zero", "O 1s binding energy from the Fermi level, eV": {"r²SCAN": 530.7, "LAK": 530.65, "PBEsol": 530.83}, "standard_deviation_of_their_initial_state_shifts_in_PBEsol_eV": 0.27, "part of the line that is screening by the other layers, in the continuum model, eV": -0.27}], "the_same_atoms_in_the_clean_stack": [{"atom": "W72", "place": "in the electrode's outer plane at interface 1", "bonds_angstrom": {"O263": 1.992, "W60": 2.626, "W61": 2.641, "W56": 2.656, "W57": 2.715, "W46": 3.069, "W71": 3.145, "W73": 3.219, "W68": 3.382, "W76": 3.42}, "bader_charge": 0.43, "W 4f shift, eV": {"r²SCAN": 0.05, "LAK": 0.06, "PBEsol": 0.01}, "parts_of_PBEsol's_shift_eV": {"initial_state": 0.22, "final_state": -0.21}, "W 4f₇/₂ binding energy from the Fermi level, eV": {"r²SCAN": 31.03, "LAK": 31.1, "PBEsol": 31.06}}, {"atom": "O263", "place": "1.9 Å into the orthorhombic Hf₀.₅Zr₀.₅O₂ from the electrode's outer plane at interface 1", "bonds_angstrom": {"W72": 1.992, "Zr90": 2.043, "Zr89": 2.275}, "bond_angles_degrees": [112, 118, 126], "bader_charge": -1.32, "O 1s shift, eV": {"r²SCAN": -0.06, "LAK": -0.04, "PBEsol": -0.08}, "parts_of_PBEsol's_shift_eV": {"initial_state": 0.46, "final_state": -0.54}, "O 1s binding energy from the Fermi level, eV": {"r²SCAN": 530.64, "LAK": 530.61, "PBEsol": 530.75}, "its_gain_of_electrons_with_the_hole_in_r²SCAN": -0.01}], "with_the_defect": [{"place": "in the electrode's outer plane at interface 1", "new_bonds_angstrom": {"W60–N275": 2.15, "W61–N275": 2.17, "W72–N275": 1.9, "W76–N275": 1.99, "Zr91–O263": 2.18}, "broken_bonds_angstrom": {"W72–W76": 3.88, "Zr89–O263": 3.61}, "atoms_with_a_hole": [{"atom": "N275", "which": "added", "place": "in the electrode's outer plane at interface 1", "bonds_angstrom": {"W72": 1.898, "W76": 1.992, "W60": 2.151, "W61": 2.174}, "bader_charge": -1.5, "N 1s binding energy from the Fermi level, eV": {"r²SCAN": 397.5, "LAK": 397.39, "PBEsol": 397.8}}, {"atom": "W72", "which": "bonded to the added N", "place": "in the electrode's outer plane at interface 1", "bonds_angstrom": {"N275": 1.898, "O263": 1.943, "W57": 2.607, "W56": 2.669, "W73": 3.029, "W68": 3.064, "W46": 3.266}, "bader_charge": 0.99, "W 4f shift, eV": {"r²SCAN": 0.52, "LAK": 0.55, "PBEsol": 0.44}, "parts_of_PBEsol's_shift_eV": {"initial_state": 0.55, "final_state": -0.11}, "W 4f₇/₂ binding energy from the Fermi level, eV": {"r²SCAN": 31.5, "LAK": 31.58, "PBEsol": 31.49}, "change_eV": {"r²SCAN": 0.47, "LAK": 0.48, "PBEsol": 0.43}, "parts_of_PBEsol's_change_eV": {"initial_state": 0.32, "final_state": 0.11}}, {"atom": "O263", "which": "3.2 Å from the defect's centre", "place": "2.0 Å into the orthorhombic Hf₀.₅Zr₀.₅O₂ from the electrode's outer plane at interface 1", "bonds_angstrom": {"W72": 1.943, "Zr90": 2.134, "Zr91": 2.179}, "bond_angles_degrees": [109, 109, 138], "bader_charge": -1.31, "O 1s shift, eV": {"r²SCAN": 0.12, "LAK": 0.15, "PBEsol": 0.12}, "parts_of_PBEsol's_shift_eV": {"initial_state": 0.67, "final_state": -0.55}, "O 1s binding energy from the Fermi level, eV": {"r²SCAN": 530.83, "LAK": 530.8, "PBEsol": 530.95}, "its_gain_of_electrons_with_the_hole_in_r²SCAN": -0.01, "change_eV": {"r²SCAN": 0.19, "LAK": 0.19, "PBEsol": 0.2}, "parts_of_PBEsol's_change_eV": {"initial_state": 0.21, "final_state": -0.01}}], "near_atoms_angstrom": {"N275": [0.0, 0.0, 0.0], "W72": [0.98, 1.62, 0.16], "W76": [-1.17, -1.61, 0.02], "W60": [1.24, -0.94, -1.49], "W61": [-1.29, 0.85, -1.53], "O87": [-1.14, -1.39, 2.07], "O262": [2.43, -0.39, 1.71], "Zr89": [0.76, -1.31, 2.76], "O263": [1.19, 2.19, 2.0], "O259": [-2.4, 1.74, 1.52], "W73": [-1.7, 3.04, -0.01], "W46": [0.9, 1.34, -3.1], "W71": [3.46, -0.55, -0.03], "W77": [-3.48, 0.5, -0.04], "W50": [-0.99, -1.39, -3.13], "W75": [1.57, -3.22, -0.18], "O260": [1.22, -3.04, 1.71]}, "PBEsol's initial-state changes of the near atoms' lines, with no hole, eV": {"W72 4f": 0.32, "W76 4f": 0.01, "W60 4f": 0.26, "W61 4f": 0.28, "O87 1s": -0.09, "O262 1s": 0.09, "Zr89 3d": -0.03, "O263 1s": 0.21, "O259 1s": -0.01, "W73 4f": -0.06, "W46 4f": 0.06, "W71 4f": -0.02, "W77 4f": 0.04, "W50 4f": 0.05, "W75 4f": 0.01, "O260 1s": 0.05}}], "agreement_of_the_functionals_on_the_changes": {"margin": 0.1, "all methods": {"on_each_atom's_sign": {"agree": 2, "disagree": 0}, "on_each_pair's_order": {"agree": 1, "disagree": 0}}, "LAK against r²SCAN": {"on_each_atom's_sign": {"agree": 2, "disagree": 0}, "on_each_pair's_order": {"agree": 1, "disagree": 0}, "mean_difference": 0.005, "mean_absolute_difference_as_percent_of_the_mean_size": 1.5, "mean_absolute_difference_in_changes_between_atoms_as_percent_of_their_mean_size": 3.6}, "PBEsol against r²SCAN": {"on_each_atom's_sign": {"agree": 2, "disagree": 0}, "on_each_pair's_order": {"agree": 1, "disagree": 0}, "mean_difference": -0.015, "mean_absolute_difference_as_percent_of_the_mean_size": 7.6, "mean_absolute_difference_in_changes_between_atoms_as_percent_of_their_mean_size": 17.9}}, "median minutes for one hole on 32 CPUs, with each functional starting from the last one's orbitals": {"PBEsol": 14.5, "r²SCAN": 11.5, "LAK": 16.8}, "run_times": ["single points of the ground state in VASP, in PBEsol, then r²SCAN, then LAK, 2 runs (274 to 275 atoms): 1,677 to 2,642 s each on 32 vCPUs (AMD EPYC, Intel Xeon).", "single points with a core hole in VASP, in PBEsol, then r²SCAN, then LAK, 9 runs (274 to 275 atoms): 1,632 to 4,097 s each on 32 vCPUs (AMD EPYC, Intel Xeon)."]}